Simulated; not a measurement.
{"material": "amorphous HfO₂", "defect": "Yb in place of Hf", "method": "These results are calculated by density functional theory, in the hybrid HSE06 unless a key names another functional. The film is modelled by 6 periodic cells, with no surface, which were chosen from 12 for a low energy and a wide gap. First the learned potential PET-MAD-S 1.6 quenched them from the melt at about 70 K/ps, with springs to keep hot anions from pairing. r²SCAN then aged each by keeping whichever of over 100 local disturbances lowered it, and r²SCAN+rVV10 relaxed it to zero stress. Plain r²SCAN then relaxed its atoms once more. Each site is a random Hf atom of a cell. The film only relaxes about the defect, and isn't melted or annealed with it, so an impurity that was there during growth may be bonded otherwise. Our plane-wave PAW DFT code relaxed each charge at fixed volume and spin, first in r²SCAN (500 eV) from distorted starts and from the neighbouring charges' structures, and then in HSE06 (450 eV) from the best of those, at Γ. Spin–orbit coupling and zero-point motion are left out. Charged cells have Kumagai and Oba's correction, and vertical levels that of Gake et al., both in our own code, with the film's dielectric constants from perturbation theory in r²SCAN, at Γ in one to three of its cells.", "known_error": "In our tests, mostly on vacancies, H and main-group guests in oxides and nitrides, a site's thermodynamic level in HSE06 moved by 0.05 eV in VASP at the same structures (root mean square), by 0.2 in a cell four times as large, and by 0.2 with 60% more starts, which moved a mean of six sites by 0.1. Most hardly moved, and a few by 1 eV or more. Those starts moved HSE06's vertical levels by 0.4 eV, and formation energies in both HSE06 and r²SCAN by 0.2, apart from two sites in Si₃N₄. Where we compared them, HSE06's gaps of such cells lay from about 1.5 eV under measured ones (SiO₂ and AlN) to about 1 over (Nb₂O₅), so whether a level near an edge is in a real film's gap isn't settled.", "check_against_measurements": "In HSE06, eleven vertical levels in amorphous oxides were 0.9 eV from measured absorption, photoemission and detrapping energies (root mean square), which misses our bar of 0.6, though an absorption also has the attraction that these leave out. The error in a change was 1.2 eV, against 2.1 for predicting none. HSE06's thermodynamic levels in two silicate glasses failed against redox potentials in melts: under 80% of pairs were in order, and changes were worse than predicting none. A melt compensates each charge and these cells don't, and the errors follow the defect's charge, by about 1 eV for each unit.", "warnings": ["Where a relaxed state has an unpaired hole on the film's anions, its spin was only tried parallel to the 4f shell's."], "definitions": "A level is the Fermi level at which two relaxed charges are equal in energy, whatever barrier lies between them. A vertical level keeps the atoms of its first charge, and has no attraction between electron and hole. Each method's edges are its own highest filled and lowest empty levels of the same cell with nothing added. They can be tail states, and they and the film's own traps can lie on the miscoordinated atoms that a fast quench leaves. U is the level at which a charge gains an electron less that at which it loses one. It is given only at sites where every carrier is on or beside the defect, and the spin on the Yb changes in both steps with no bond between anions made or broken, so its mean needn't be the difference of the mean levels. A carrier counts as spread if under about half of it lies in a sphere of 15 atoms' volume. So small a cell can't hold a shallow, hydrogen-like state. A state with no unpaired electron is spin-restricted. Each method has its own state of each charge, which is the lowest that it found, except that one with a spread carrier has to be 0.7 eV lower to count, and one with a carrier trapped elsewhere 0.5 eV. Charges that weren't tried can be lower, as the film itself can trap further carriers. A bond is any contact within 0.45 Å of the covalent radii's sum that no third atom bridges at over 80°. Formation energies have the Fermi level at the method's own valence edge, and exchange atoms with fcc Yb and hcp Hf. They leave out what the glass itself gained, where undoing the defect shows a gain. If the Yb held all the change, its formal valence would be the charge plus 4. An atom's spin or share is that in its Voronoi cell.", "charges_tried": ["0", "−1", "−2"], "site": "4 of 6", "place_angstrom": [1.1, 4.89, 3.71], "bonds_of_the_Hf_that_was_there_in_r2scan": "O at 2.00, O at 2.06, O at 2.10, O at 2.10, O at 2.16, O at 2.19 Å", "the_host_cells_atoms_by_number_of_bonds_in_r2scan": {"Hf": {"5": 1, "6": 12, "7": 23}, "O": {"2": 1, "3": 48, "4": 23}}, "structure_before_relaxing_made_from_the_r2scan_host": {"lattice_angstrom": [[10.731, 0.354, -0.204], [0.352, 11.184, -0.263], [-0.196, -0.263, 11.079]], "positions_angstrom": {"Hf1": [8.15, 4.39, 10.36], "Hf2": [6.52, 8.17, 0.96], "Hf3": [5.05, 9.75, 4.28], "Hf4": [5.68, 4.62, 1.51], "Hf5": [9.13, 2.59, 6.93], "Hf6": [9.93, 0.0, 9.22], "Hf7": [9.82, 0.9, 3.98], "Hf8": [9.76, 9.43, 1.29], "Hf9": [4.0, 7.22, 2.78], "Hf10": [4.37, 0.43, 7.4], "Hf11": [6.21, 9.71, 9.57], "Hf12": [2.88, 9.16, 7.96], "Hf13": [6.88, 1.65, 9.15], "Hf14": [8.8, 4.62, 2.67], "Hf15": [0.75, 5.02, 8.54], "Hf16": [2.84, 2.95, 1.49], "Hf17": [4.22, 3.53, 9.6], "Hf18": [8.93, 1.56, 1.19], "Hf19": [5.09, 0.73, 1.25], "Hf20": [7.72, 10.66, 6.11], "Hf21": [0.79, 6.07, 0.69], "Hf22": [3.02, 6.62, 5.92], "Hf23": [1.5, 8.84, 3.81], "Hf24": [3.48, 6.77, 10.52], "Hf25": [1.32, 0.41, 6.57], "Hf26": [8.81, 7.66, 9.38], "Hf27": [3.44, 3.35, 5.3], "Hf28": [8.58, 8.11, 4.08], "Hf29": [6.67, 1.88, 3.67], "Hf30": [6.2, 4.93, 4.94], "Hf31": [9.03, 5.56, 6.01], "Hf32": [1.25, 0.03, 1.23], "Hf33": [10.7, 8.42, 6.75], "Hf34": [1.67, 1.64, 9.66], "Hf35": [5.88, 6.75, 8.15], "O36": [5.63, 9.95, 0.49], "O37": [5.1, 6.67, 1.01], "O38": [7.47, 6.11, 9.5], "O39": [10.81, 1.42, 2.28], "O40": [2.19, 3.48, 8.79], "O41": [7.95, 0.95, 5.09], "O42": [9.07, 11.05, 2.36], "O43": [10.54, 1.93, 5.62], "O44": [8.76, 2.49, 3.21], "O45": [7.03, 6.04, 6.59], "O46": [2.13, 6.72, 3.82], "O47": [0.91, 9.97, 7.49], "O48": [4.83, 2.74, 2.04], "O49": [7.5, 5.55, 1.09], "O50": [7.88, 6.13, 4.14], "O51": [3.53, 10.28, 5.97], "O52": [2.49, 0.38, 8.3], "O53": [5.38, 7.78, 9.98], "O54": [5.5, 0.1, 5.78], "O55": [1.67, 4.58, 1.75], "O56": [1.22, 2.21, 0.44], "O57": [6.34, -0.13, 8.14], "O58": [2.55, 7.16, 1.2], "O59": [5.06, 2.26, 8.2], "O60": [8.18, 8.28, 2.1], "O61": [4.12, 7.58, 7.42], "O62": [6.98, 1.55, 1.65], "O63": [10.22, 4.3, 7.11], "O64": [2.44, 3.2, 3.6], "O65": [2.91, 1.73, 6.24], "O66": [9.73, 9.28, 8.5], "O67": [1.78, 5.71, 10.11], "O68": [10.23, 11.03, 0.0], "O69": [3.05, 0.75, 1.72], "O70": [9.72, 6.76, 7.74], "O71": [7.91, 3.78, 5.74], "O72": [10.1, 5.19, 10.02], "O73": [3.5, 1.85, 10.62], "O74": [8.49, 0.78, 7.7], "O75": [9.36, 9.54, 5.64], "O76": [4.84, 5.41, 3.28], "O77": [4.58, 10.01, 8.48], "O78": [1.73, 8.3, 5.84], "O79": [1.09, 10.66, 4.57], "O80": [3.34, 9.27, 3.18], "O81": [6.86, 3.97, 3.11], "O82": [3.91, 4.5, 0.41], "O83": [5.89, 0.49, 10.49], "O84": [5.64, 8.46, 2.71], "O85": [1.08, 9.51, 1.84], "O86": [5.39, 2.95, 4.89], "O87": [10.1, 4.61, 4.29], "O88": [6.19, 3.38, 10.49], "O89": [7.15, 8.39, 8.21], "O90": [10.33, 7.99, -0.09], "O91": [2.65, 8.36, 9.71], "O92": [4.42, 7.64, 4.81], "O93": [6.98, 9.12, 4.89], "O94": [10.78, 1.75, 8.21], "O95": [1.06, -0.29, 10.27], "O96": [4.49, 5.06, 6.08], "O97": [8.91, 12.51, 9.95], "O98": [8.02, 9.16, -0.31], "O99": [4.52, 5.47, 9.13], "O100": [-0.42, 8.39, 3.39], "O101": [1.52, 6.6, 7.56], "O102": [5.43, 0.21, 3.24], "O103": [2.0, 4.79, 5.6], "O104": [8.94, 3.34, 11.97], "O105": [10.29, 6.02, 2.15], "O106": [8.04, 3.32, 8.59], "O107": [10.03, 7.14, 5.25], "Yb108": [1.1, 4.89, 3.71]}}, "gap_in_hse06_ev": 5.55, "gap_in_r2scan_ev": 4.42, "levels": [{"charges": "0/−1", "above_valence_edge_in_hse06_ev": 0.94, "below_conduction_edge_in_hse06_ev": 4.62, "above_valence_edge_in_r2scan_ev": 0.27, "notes_on_hse06": ["Here the spin changes on the atoms beside the Yb, and hardly on the Yb itself."]}, {"charges": "−1/−2", "above_valence_edge_in_hse06_ev": 4.54, "below_conduction_edge_in_hse06_ev": 1.01, "above_valence_edge_in_r2scan_ev": 3.1}], "vertical_levels": [{"from_charge": "0", "to_charge": "−1", "above_valence_edge_in_hse06_ev": 2.55, "below_conduction_edge_in_hse06_ev": 3.0}, {"from_charge": "−1", "to_charge": "−2", "above_valence_edge_in_hse06_ev": 5.53, "below_conduction_edge_in_hse06_ev": 0.02}, {"from_charge": "−2", "to_charge": "−1", "above_valence_edge_in_hse06_ev": 3.5, "below_conduction_edge_in_hse06_ev": 2.05}], "states_in_hse06": [{"charge": "0", "unpaired_electrons": 2, "carriers": "on or beside the defect", "lowest_of_the_charges_tried_at_fermi_levels": "below 0.94 eV", "formation_energy_in_r2scan_ev": 3.25, "bonds_of_the_added_Yb": "O at 2.09, O at 2.15, O at 2.21, O at 2.23, O at 2.30, O at 2.44, O at 2.93 Å", "atoms_with_most_spin": [{"atom": "Yb108", "spin": 0.98}, {"atom": "O105", "spin": 0.69, "from_the_added_atom_angstrom": 2.3, "bonds": "Hf at 2.18, Hf at 2.23, Yb at 2.30 Å"}, {"atom": "O55", "spin": 0.28, "from_the_added_atom_angstrom": 2.2, "bonds": "Hf at 2.04, Hf at 2.11, Yb at 2.21 Å"}], "other_minima": [{"uncorrected_energy_over_this_in_hse06_ev": 0.07, "unpaired_electrons": 2}, {"uncorrected_energy_over_this_in_hse06_ev": 0.24, "unpaired_electrons": 2}, {"uncorrected_energy_over_this_in_hse06_ev": 0.31, "unpaired_electrons": 2}], "unpaired_electrons_tried_in_either_method": [2], "starts": {"HSE06": 4, "r²SCAN": 10}, "largest_force_ev_per_angstrom": 0.024, "relaxed_positions_of_atoms_that_moved_over_0.15_angstrom": {"Hf12": [2.78, 9.2, 8.32], "Hf14": [8.74, 4.49, 2.71], "Hf15": [1.1, 5.11, 8.09], "Hf21": [0.81, 6.05, 0.51], "Hf22": [3.11, 6.88, 5.97], "Hf25": [1.46, 0.24, 6.39], "Hf26": [8.9, 7.53, 9.36], "Hf27": [3.43, 3.45, 5.45], "O43": [10.54, 1.77, 5.73], "O46": [2.33, 6.77, 3.89], "O55": [1.35, 4.51, 1.74], "O58": [2.57, 7.01, 1.22], "O61": [4.14, 7.74, 7.52], "O64": [2.55, 3.41, 3.7], "O67": [1.76, 5.68, 9.94], "O70": [9.89, 6.77, 7.69], "O72": [9.86, 5.4, 10.11], "O75": [9.41, 9.61, 5.5], "O78": [1.64, 8.38, 5.68], "O79": [1.13, 10.66, 4.37], "O90": [10.46, 8.06, -0.16], "O91": [2.7, 8.38, 10.02], "O92": [4.53, 7.75, 4.84], "O94": [10.62, 1.86, 8.48], "O96": [4.48, 5.21, 6.05], "O100": [-0.35, 8.19, 3.26], "O101": [1.66, 7.06, 7.68], "O103": [1.97, 4.94, 6.12], "Yb108": [1.05, 5.04, 3.86]}}, {"charge": "−1", "unpaired_electrons": 1, "carriers": "on or beside the defect", "lowest_of_the_charges_tried_at_fermi_levels": "above 0.94 eV and below 4.54 eV", "formation_energy_in_r2scan_ev": 3.53, "correction_included_in_hse06_ev": 0.1, "bonds_of_the_added_Yb": "O at 2.10, O at 2.17, O at 2.19, O at 2.24, O at 2.24, O at 2.60 Å", "atoms_with_most_spin": [{"atom": "Yb108", "spin": 0.99}], "unpaired_electrons_tried_in_either_method": [1], "starts": {"HSE06": 2, "r²SCAN": 12}, "largest_force_ev_per_angstrom": 0.036, "relaxed_positions_of_atoms_that_moved_over_0.15_angstrom": {"Hf5": [9.21, 2.63, 7.05], "Hf12": [2.77, 9.19, 8.35], "Hf15": [1.11, 5.12, 8.12], "Hf21": [0.7, 5.96, 0.63], "Hf22": [3.09, 6.86, 5.98], "Hf24": [3.45, 6.63, 10.59], "Hf25": [1.47, 0.24, 6.4], "Hf26": [8.92, 7.51, 9.39], "Hf27": [3.44, 3.45, 5.46], "O43": [10.55, 1.77, 5.73], "O46": [2.3, 6.76, 3.91], "O55": [1.53, 4.45, 1.68], "O58": [2.53, 6.99, 1.26], "O61": [4.13, 7.74, 7.52], "O64": [2.58, 3.36, 3.72], "O67": [1.7, 5.65, 10.0], "O70": [9.9, 6.76, 7.7], "O72": [9.82, 5.41, 10.13], "O78": [1.63, 8.38, 5.69], "O79": [1.13, 10.67, 4.37], "O91": [2.69, 8.36, 10.05], "O94": [10.63, 1.85, 8.48], "O96": [4.5, 5.22, 6.05], "O101": [1.67, 7.07, 7.71], "O103": [1.99, 4.93, 6.16]}}, {"charge": "−2", "unpaired_electrons": 0, "carriers": "on or beside the defect", "lowest_of_the_charges_tried_at_fermi_levels": "above 4.54 eV", "formation_energy_in_r2scan_ev": 6.63, "correction_included_in_hse06_ev": 0.4, "bonds_of_the_added_Yb": "O at 2.20, O at 2.25, O at 2.32, O at 2.32, O at 2.36, O at 2.69 Å", "unpaired_electrons_tried_in_either_method": [0], "starts": {"HSE06": 1, "r²SCAN": 10}, "largest_force_ev_per_angstrom": 0.049, "relaxed_positions_of_atoms_that_moved_over_0.15_angstrom": {"Hf5": [9.2, 2.64, 7.05], "Hf12": [2.72, 9.21, 8.42], "Hf15": [1.09, 5.15, 8.14], "Hf21": [0.69, 5.94, 0.65], "Hf22": [3.07, 6.89, 6.0], "Hf24": [3.44, 6.62, 10.61], "Hf25": [1.46, 0.24, 6.38], "Hf26": [8.9, 7.51, 9.38], "Hf27": [3.43, 3.46, 5.42], "O43": [10.54, 1.76, 5.74], "O46": [2.35, 6.82, 3.95], "O55": [1.49, 4.38, 1.55], "O56": [1.21, 2.03, 0.42], "O58": [2.53, 6.96, 1.29], "O61": [4.12, 7.75, 7.54], "O64": [2.65, 3.28, 3.67], "O70": [9.91, 6.77, 7.71], "O72": [9.82, 5.4, 10.11], "O75": [9.4, 9.69, 5.52], "O77": [4.49, 10.08, 8.61], "O78": [1.6, 8.39, 5.69], "O79": [1.14, 10.66, 4.36], "O87": [9.9, 4.63, 4.39], "O91": [2.71, 8.37, 10.11], "O92": [4.53, 7.78, 4.87], "O94": [10.61, 1.86, 8.5], "O95": [1.15, -0.45, 10.18], "O96": [4.49, 5.24, 6.03], "O97": [8.81, 12.39, 9.98], "O101": [1.65, 7.14, 7.74], "O103": [2.02, 4.96, 6.26], "O105": [10.13, 6.03, 2.02]}}]}